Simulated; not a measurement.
{"formula": "Zn3Te2Se", "space_group": "Cc", "property": "lattice thermal conductivity", "of": {"temperature_K": 300}, "method": {"name": "the phonons' Boltzmann equation with three-phonon, four-phonon and isotope scattering, and wave-like tunnelling between branches, on forces from r²SCAN+rVV10", "program": "The DFT code, phono3py 4.13 and FourPhonon 1.3, with our own scripts for the force constants", "known_error": "In our test of r²SCAN near 300 K on 44 crystals that are bonded in three dimensions, it lay typically 13% above single crystals' measured values and 50% above polycrystals', and one in ten was off by a factor of 2."}, "notes": ["Te and Se are ordered here on sites with like surroundings, over which a real sample may mix them at random. The conductivity is the ordered model's. Scattering by disorder is left out, so the disordered alloy's may be several times lower, above all where it mixes unlike masses.", "The conductivity is a mean over directions, for the perfect lattice as it is at 0 K, whether or not that survives to this temperature.", "The force constants were fitted to the forces in 142 randomly displaced supercells, with Born charges found by perturbation theory with r²SCAN.", "The strongest bonds set the cubic forces' share, which says little of a loosely held atom.", "The carriers' medians are weighted by the heat that each mode carries, and that of the free path needn't be the product of the other two. These medians follow whichever modes still carry the heat, so more scattering can raise them.", "Branches are counted from the lowest at each wavevector.", "The phonons' mesh has 810 wavevectors, and a listed mode's share of the heat is that of all its equivalent wavevectors together. The modes nearest Γ also stand for the longer waves that the mesh misses, so their shares, and those of the lowest frequencies, depend on the mesh. The four-phonon rates are sampled at random, so the lifetime and share of a mode that is scattered mostly that way can be far off.", "Tunnelling between branches is in the conductivity, and is left out of the shares of the heat and of the medians.", "The grains' walls are taken to scatter every phonon. The values by axis within one grain have the bulk crystal's tunnelling.", "An element's sites are numbered in the order in which the structure lists them.", "Wavevectors q are in the reciprocal axes of the conventional cell.", "The values leave out spin–orbit coupling.", "The remaining notes are on the crystal's structure and ground state.", "The gap in r²SCAN+rVV10 is typically 20 to 30% too narrow, by our tests.", "With spin–orbit coupling a gap in r²SCAN+rVV10 is usually too narrow, so it needn't be nearer the real one than the gap without."], "structure": {"cell": {"a": 7.269, "b": 12.589, "c": 7.265, "beta": 109.43}, "sites": [["Zn", "4a", 0, 0.0751, 0], ["Zn", "4a", 0.0044, 0.2396, 0.5187], ["Zn", "4a", 0.0268, 0.4165, 0.0199], ["Te", "4a", 0.3847, 0.0846, 0.1374], ["Te", "4a", 0.3854, 0.253, 0.6371], ["Se", "4a", 0.3853, 0.42, 0.1382]], "relaxed_in": "r²SCAN+rVV10", "starting_structure": "a calculated one from the Alexandria database"}, "values": {"conductivity_W_per_m_K": 11, "conductivity_by_axis_W_per_m_K": {"a": 11, "b": 10, "c": 11}, "principal_conductivities_W_per_m_K": [10, 11, 11], "isotopically_pure_conductivity_W_per_m_K": 11, "conductivity_in_100_nm_grains_W_per_m_K": 4.8, "conductivity_by_axis_within_one_100_nm_grain_W_per_m_K": {"a": 4.9, "b": 4.4, "c": 4.9}, "frequency_below_which_heat_is_carried_in_100_nm_grains_cm-1": {"50%": 51, "90%": 99}, "percent_of_heat_by_the_lowest_three_branches_in_100_nm_grains": 49, "lattice_thermal_diffusivity_mm2_per_s": 7.1, "isochoric_heat_capacity_MJ_per_m3_K": 1.52, "heat_carriers": {"median_free_path_nm": 150, "median_speed_km_per_s": 2.1, "median_lifetime_ps": 68, "percent_of_heat_capacity_that_carries_half_the_heat": 0.96}, "frequency_below_which_heat_is_carried_cm-1": {"50%": 35, "90%": 85}, "percent_of_heat_by_frequency_cm-1": {"0 to 20": 19, "20 to 30": 21, "30 to 40": 18, "40 to 50": 15, "50 to 60": 8, "60 to 70": 5, "70 to 80": 4, "80 to 90": 4, "90 to 100": 3, "over 100": 4}, "percent_of_heat_by_branch": {"1": 29, "2": 22, "3": 21, "4": 4, "5": 3, "6": 2, "7 to 36": 20}, "modes_that_carry_the_most_heat": [{"branch": 3, "at": "q = (0, 1/5, 0)", "equivalent_wavevectors": 2, "frequency_cm-1": 22, "speed_km_per_s": 4.1, "lifetime_ps": 270, "percent_of_heat": 2.5}, {"branch": 3, "at": "q = (0, 1/5, 1/9)", "equivalent_wavevectors": 4, "frequency_cm-1": 30, "speed_km_per_s": 3.9, "lifetime_ps": 140, "percent_of_heat": 2.1}, {"branch": 3, "at": "q = (1/9, 1/5, 0)", "equivalent_wavevectors": 4, "frequency_cm-1": 30, "speed_km_per_s": 3.9, "lifetime_ps": 130, "percent_of_heat": 1.9}, {"branch": 1, "at": "q = (0, 1/5, 1/9)", "equivalent_wavevectors": 4, "frequency_cm-1": 15, "speed_km_per_s": 2.4, "lifetime_ps": 340, "percent_of_heat": 1.9}, {"branch": 3, "at": "q = (0, 0, 1/9)", "equivalent_wavevectors": 2, "frequency_cm-1": 24, "speed_km_per_s": 4.3, "lifetime_ps": 180, "percent_of_heat": 1.8}, {"branch": 1, "at": "q = (1/9, 1/5, 0)", "equivalent_wavevectors": 4, "frequency_cm-1": 15, "speed_km_per_s": 2.4, "lifetime_ps": 310, "percent_of_heat": 1.7}, {"branch": 3, "at": "q = (1/9, 0, −1/9)", "equivalent_wavevectors": 2, "frequency_cm-1": 23, "speed_km_per_s": 3.7, "lifetime_ps": 220, "percent_of_heat": 1.7}, {"branch": 2, "at": "q = (0, 0, 1/9)", "equivalent_wavevectors": 2, "frequency_cm-1": 11, "speed_km_per_s": 2.0, "lifetime_ps": 560, "percent_of_heat": 1.3}], "heat_capacity_weighted_anharmonic_linewidth_percent_of_frequency": 0.94, "cubic_forces_at_classical_thermal_displacements_percent_of_harmonic": 22, "four_phonon_percent_of_heat_carrying_phonons_scattering": 15, "tunnelling_percent_of_conductivity": 2}, "ground_state": {"method": "r²SCAN+rVV10", "program": "dft", "energy_above_hull_meV_per_atom": 13, "magnetic_order": "none"}, "notes_on_the_results": {"notes": ["The direction of the lowest principal value lies along b.", "The conductivity would be 19% higher without four-phonon scattering, and unchanged in the relaxation-time approximation.", "Our own correction for the longest sound waves, which phono3py's mesh samples poorly, gives 12% of the conductivity.", "Tunnelling isn't calculated again for the mean values without four-phonon scattering, with one isotope of each element and in grains, but is held at 0.17 W/(m K).", "By the fitted force constants, the lowest optical mode at Γ is 46 cm⁻¹, moving the atoms mostly along b, with 47% of its kinetic energy on Te (24% on Te2 and 23% on Te1), 42% on Zn (15% on Zn3 and 14% on Zn2) and 12% on Se; and the lowest mode of the waves that double the cell, at q = (0, 0, 1/2), is 38 cm⁻¹, moving the atoms mostly along a, with 47% of its kinetic energy on Te (24% on Te1 and 23% on Te2), 40% on Zn (13% on Zn2 and 13% on Zn3) and 13% on Se. Under 40 cm⁻¹ the fit can be off by tens of cm⁻¹, and can hide a weak instability.", "A separate calculation of its harmonic spectrum, by frozen waves, found no imaginary mode at its own wavevectors."]}, "run_times": {"this_property": ["Drawing of randomly displaced supercells: 2 s on 4 vCPUs (AMD EPYC).", "r²SCAN+rVV10 single point, 135 runs: from 16 s (36 atoms, 2×2×2 k-mesh) to 3.3 min (60 atoms, 6 k-points) on 4 vCPUs, summing to 1.9 h.", "r²SCAN+rVV10 single point, 6 runs: from 11 s (48 atoms, 2×2×2 k-mesh) to 32 s (60 atoms, 6 k-points) on 16 vCPUs, summing to 2.2 min.", "r²SCAN+rVV10 single point, 5 runs (60 atoms): from 3 s to 4 s (both of those: 2×2×2 k-mesh) on one H100 GPU, summing to 17 s.", "r²SCAN DFPT permittivity and Born charges with their ground state (12 atoms, 60 k-points, 5×5×5 k-mesh for the density and further k-points of its own for the field's response): 9.6 min on 4 vCPUs (Intel Xeon).", "phono3py and FourPhonon, phonon Boltzmann transport with three-phonon scattering and randomly sampled four-phonon processes, after a fit of force constants to given forces (12 atoms, 810 three-phonon q-points): 8.8 min on 16 vCPUs (AMD EPYC).", "Together these used 11 vCPU-hours and 17 s of an H100."]}}